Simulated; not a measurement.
{"formula": "C21H15NS2", "space_group": "P-1", "property": "spin–orbit splittings at the band edges", "method": {"name": "r²SCAN with spin–orbit coupling", "program": "dft", "known_error": "In our tests on 11 semiconductors with no atom heavier than tellurium, r²SCAN's split-off energies were typically 5% under the measured ones (in Carrier and Wei, arXiv:cond-mat/0403409), while its gaps are usually too narrow, and its spin splittings have had only one test against measurement (Sakano et al., arXiv:1205.3005)."}, "notes": ["The bands, and so the gap, were made self-consistent with spin–orbit coupling, with no atom moved.", "The crystal has an inversion, which with time reversal keeps every level twofold, so no band's spins are split.", "Coordinates of k are in the reciprocal axes of the conventional cell.", "The remaining notes are on the crystal's structure and ground state.", "In a crystal of molecules, the gap in r²SCAN+rVV10 was typically 35 to 45% narrower than by G₀W₀ in our tests."], "values": {"r²SCAN_gap_without_the_coupling_eV": 2.11, "r²SCAN_gap_with_the_coupling_eV": 2.11, "valence_top_at": "zone-boundary point k = (0, 0.5, 0)", "conduction_bottom_at": "near k = (0.42, 0.29, −0.67)", "valence_spin_splitting_meV": 0, "valence_spin_splitting_coefficient_α_eV_Å": 0, "conduction_spin_splitting_meV": 0, "conduction_spin_splitting_coefficient_α_eV_Å": 0}, "structure": {"cell": {"a": 8.818, "b": 10.293, "c": 10.775, "alpha": 118.72, "beta": 102.9, "gamma": 96.65}, "sites": [["C", "2i", -0.0028, 0.3681, 0.2175], ["C", "2i", 0.0161, 0.8114, 0.0799], ["C", "2i", 0.0314, 0.218, 0.5935], ["C", "2i", 0.0642, 0.3442, 0.003], ["C", "2i", 0.0839, 0.7871, 0.8666], ["C", "2i", 0.071, 0.4327, 0.1514], ["C", "2i", 0.0909, 0.8772, 0.0145], ["C", "2i", 0.093, 0.1775, 0.6932], ["C", "2i", 0.1317, 0.7869, 0.4722], ["C", "2i", 0.2672, 0.2147, 0.7664], ["C", "2i", 0.3188, 0.7269, 0.5957], ["C", "2i", 0.3326, 0.1301, 0.8246], ["C", "2i", 0.3726, 0.3385, 0.7817], ["C", "2i", 0.3554, 0.2648, 0.3462], ["C", "2i", 0.3876, 0.6713, 0.6847], ["C", "2i", 0.4167, 0.7889, 0.5394], ["C", "2i", 0.3997, 0.7118, 0.0936], ["C", "2i", 0.4205, 0.2069, 0.4326], ["C", "2i", 0.4503, 0.3239, 0.2871], ["C", "2i", 0.4632, 0.6262, 0.15], ["C", "2i", 0.4972, 0.166, 0.8932], ["H", "2i", 0.0036, 0.4369, 0.3335], ["H", "2i", 0.1153, 0.2691, 0.559], ["H", "2i", 0.1191, 0.3965, 0.9518], ["H", "2i", 0.14, 0.8373, 0.8144], ["H", "2i", 0.1342, 0.5535, 0.2148], ["H", "2i", 0.1546, 0.9978, 0.0794], ["H", "2i", 0.2526, 0.034, 0.8132], ["H", "2i", 0.2291, 0.2642, 0.3236], ["H", "2i", 0.2712, 0.6831, 0.0393], ["H", "2i", 0.3131, 0.6265, 0.7303], ["H", "2i", 0.3252, 0.41, 0.7433], ["H", "2i", 0.3471, 0.1595, 0.4767], ["H", "2i", 0.3845, 0.5287, 0.1374], ["H", "2i", 0.3946, 0.366, 0.2183], ["H", "2i", 0.4545, 0.9021, 0.064], ["N", "2i", 0.1602, 0.727, 0.5559], ["S", "2i", 0.0401, 0.932, 0.2712], ["S", "2i", 0.3027, 0.8528, 0.4381]], "relaxed_in": "r²SCAN+rVV10", "starting_structure": "a measured one from the Crystallography Open Database"}, "ground_state": {"method": "r²SCAN+rVV10", "program": "dft", "energy_above_hull_meV_per_atom": 193, "magnetic_order": "none"}, "notes_on_the_results": {"notes": ["Without the coupling, neither edge is a threefold level that lies clear of the other bands, so no split-off energy is given.", "The remaining notes are on the crystal's structure and ground state.", "Its volume ends 7% smaller than in the measured structure from which it began. The calculation leaves out thermal and zero-point expansion."]}, "run_times": {"this_property": ["r²SCAN single point, 2 runs (78 atoms): 15 s (18 k-points) and 39 s (60 k-points) on 16 vCPUs (Intel Xeon).", "r²SCAN single point with band energies, 3 runs (78 atoms, 18 k-points): from 44 s (bands at 70 k-points) to 52 s (bands at 45 k-points) on 16 vCPUs (Intel Xeon), summing to 2.4 min.", "r²SCAN+SOC single point with band energies (78 atoms, 18 k-points, with a search for the band edges over many further k-points): 44 s on 16 vCPUs (Intel Xeon).", "Together these used 65 vCPU-minutes."]}}